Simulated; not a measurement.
{"formula": "BaCuP2O7", "space_group": "P-1", "property": "core-level shift in X-ray photoemission", "of": {"line": "Cu 2p", "reference": "copper, in space group 225"}, "method": {"name": "r²SCAN without spin–orbit coupling, with a core electron lifted to the lowest empty level on one atom in a supercell of 88 atoms, and the valence electrons relaxed (ΔSCF). Our own script subtracts the reference crystal's result", "program": "VASP 6.6.1, with our DFT code and pydefect 0.10.1 for a charged supercell's images", "known_error": "Our only tests on magnets were ten lines of Fe, Co, Ni, NiO, Co₃Sn₂S₂, CuBi₂O₄ and VN (to which r²SCAN gives moments), of which divalent Cu's lay 1.9 eV below the measured one with the electron lifted as here, and the others from 0.7 below to 0.4 above, while in ionic oxides without moments most lines were about 1 eV too high."}, "notes": ["Counted from the valence band's top, as the known error's measurements of such crystals are too, a shift tells as much of that top as of the atom's charge. Counted from the Fermi level, as most spectra are, the line would lie higher by up to that top's real distance from the conduction band. The top is r²SCAN's, whose error differs between kinds of state, so a small shift between two crystals with unlike tops may be the functional's.", "A positive shift is a higher binding energy than the reference's. The initial-state part is from the level's depth in the ground state, and the screening part is positive where the hole is screened less well than in the reference. Satellites, vibrations and surfaces are left out.", "The reference was calculated at its measured structure.", "The remaining notes are on the crystal's structure and ground state.", "r²SCAN can choose the wrong magnetic order, or give one to a crystal that really has none."], "caution": "Some of these results are doubtful; see the notes after them.", "values": {"binding_energy_from_the_valence_band_top_eV": 930.58, "binding_energy_shift_eV": -2.12, "initial_state_part_eV": -1.02, "screening_part_eV": -1.1, "counted_from": "the valence band's top", "reference_counted_from": "the Fermi level"}, "structure": {"cell": {"a": 5.225, "b": 7.424, "c": 7.598, "alpha": 103.07, "beta": 91.39, "gamma": 95.76}, "sites": [["Ba", "2i", 0.1943, 0.2764, 0.4267], ["Cu", "2i", 0.18, 0.1441, 0.9017], ["P", "2i", 0.2886, 0.6885, 0.902], ["P", "2i", 0.3108, 0.7662, 0.283], ["O", "2i", 0.0874, 0.888, 0.295], ["O", "2i", 0.0911, 0.8326, 0.9163], ["O", "2i", 0.2183, 0.5234, 0.75], ["O", "2i", 0.274, 0.6205, 0.0898], ["O", "2i", 0.2986, 0.6563, 0.4275], ["O", "2i", 0.4279, 0.1189, 0.711], ["O", "2i", 0.4365, 0.2191, 0.1012]], "relaxed_in": "r²SCAN", "starting_structure": "a measured one from the Crystallography Open Database"}, "ground_state": {"method": "r²SCAN", "program": "our DFT code", "energy_above_hull_meV_per_atom": 0, "magnetic_order": "antiferromagnetic"}, "notes_on_the_results": {"notes": ["Divalent Cu's line probably comes out about 2 eV too low, so even the shift's sign may be wrong.", "The spins were started in the crystal's antiferromagnetic order. The reference, copper, is calculated with no moments allowed, so any shift includes what the moments themselves do. The calculated moment on Cu, if it is real, would split the line into a multiplet. That is left out, since the level is averaged over both spins, so a spectrum's tallest peak may lie elsewhere. The hole changes its atom's valence moment from 0.7 to 0.0 μB. A real line then has satellites, and this is the energy of its best screened part.", "In r²SCAN, whose gaps are usually too narrow, the hole pulls an empty level down to the valence band, and electrons fall into it. That makes the energy less sure than usual. With the core electron taken out, the supercell's charge then spreads through that band, and a point charge's correction for its periodic images doesn't apply. So the energy is a neutral supercell's, in which the core electron stays, and which has no such correction. That stands for photoemission with the lowered level filled, since taking an electron from the valence band's top, far from the hole, costs nothing on this scale. If a real hole pulls such a level down too, its line has satellites, and this is the energy of its best screened part.", "The level's depth is from the crystal's own cell, and the screening part from two runs of the supercell with the same settings, with the hole and without. There the hole's atom is a species of its own, and the others may have softer PAW files. The neutral supercell was run beside a charged one, and is taken since its energy is lower than that one's with the correction. Its valence band's top is placed by a further run of the crystal's own cell, with the other atoms' PAW files.", "The remaining notes are on the crystal's structure and ground state.", "Without a U, the gap in r²SCAN of a compound with moments on an open d shell can be several times too narrow."]}, "run_times": {"this_property": ["Our DFT code, PBEsol+U DFPT permittivity and Born charges with their ground state (44 atoms, 36 k-points, further k-points of its own for the field's response, spin-polarised): 2.9 min on 16 vCPUs (AMD EPYC).", "pydefect, image-charge correction: 1 s on 4 vCPUs (Intel Xeon).", "Its runs, timed or not, include those on its reference."]}}